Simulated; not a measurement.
{"formula": "ZnCr2S4", "space_group": "Fd-3m", "property": "the electronic and static permittivities, Born charges and optical vibrations at Γ", "method": {"name": "the dielectric response, starting from the crystal as relaxed in r²SCAN", "program": "our DFT code", "run_in": "r²SCAN, with HSE06's ε∞", "as_run": ["Our DFT code calculated the vibrations at Γ and the Born charges in r²SCAN, from the forces and the Berry phases with atoms moved, for the relaxed crystal, in its magnetic order. Perturbation theory here doesn't take that functional with spin, so the electronic permittivity is HSE06's, on the same structure. In our tests HSE06's electronic permittivity was 5% below the measured one in MnO, and 7 to 25% below PBEsol+U's in four oxides."], "by_quantity": ["birefringence: HSE06, on the structure from r²SCAN, of the electrons alone, at long wavelengths; in size", "electronic permittivity: HSE06, on the structure from r²SCAN", "refractive index: HSE06, on the structure from r²SCAN, of the electrons alone, at long wavelengths"], "in_general": "Perturbation theory gives the electronic permittivity and, except in most magnets, the Born charges. Where it can't take the ground state's functional, another stands in. Harmonic vibrations give the ions' part. Against measurements, r²SCAN's electronic permittivity was typically 5% off (HSE06's 2%), at worst 31% high or 66% low, and the top frequency 3%. Across 120 crystals, r²SCAN's static permittivity was typically 4% off below 20, and 21% above. Our DFT code gives the electrons' response and force constants. A repeat uses VASP. Our own scripts take slopes where runs give only forces or Berry phases, impose symmetry and sum rules, find the modes, and apply Gonze and Lee's formulas."}, "notes": ["Our DFT code calculated the vibrations at Γ and the Born charges in r²SCAN, from the forces and the Berry phases with atoms moved, for the relaxed crystal, in its magnetic order. Perturbation theory here doesn't take that functional with spin, so the electronic permittivity is HSE06's, on the same structure. In our tests HSE06's electronic permittivity was 5% below the measured one in MnO, and 7 to 25% below PBEsol+U's in four oxides."], "values": {"electronic_permittivity": "7.42 (in HSE06, on the structure from r²SCAN)", "static_permittivity": 10.2, "refractive_index": "2.724 (in HSE06, on the structure from r²SCAN)", "birefringence": "0 (in HSE06, on the structure from r²SCAN)", "lowest_optical_vibration_at_Γ_in_cm⁻¹": "130 (in r²SCAN)", "highest_vibration_at_Γ_without_the_longitudinal_shift_in_cm⁻¹": "386 (in r²SCAN)", "highest_vibration_at_Γ_with_the_longitudinal_shift_in_cm⁻¹": 394}, "structure": {"origin_choice": 2, "cell": {"a": 10.002}, "sites": [["Zn", "8a", 0.125, 0.125, 0.125], ["Cr", "16d", 0.5, 0.5, 0.5], ["S", "32e", 0.2596, 0.2596, 0.2596]], "relaxed_in": "r²SCAN", "starting_structure": "a measured one from the Crystallography Open Database"}, "notes_on_the_results": {"notes": ["Electronic permittivity ε∞, with the ions held: 7.42. Well below the gap and above the vibrations, the mean gives a refractive index of 2.724.", "Born charges in e, as means over directions: Zn +2.23, Cr +2.28 (principal values +1.68, +1.68 and +3.48), S −1.70.", "Static permittivity, with the ions free and the cell held: 10.2. Of the 2.76 that the ions add to the mean, 1.62 comes from the vibration at 329 cm⁻¹ (kinetic energy 53% Cr and 47% S), 0.47 from that at 370 cm⁻¹ (60% S and 38% Cr) and 0.46 from that at 130 cm⁻¹ (54% Zn, 24% Cr and 22% S). The polar vibrations' mean frequency, weighted by what each adds and taken over inverse squares, is 237 cm⁻¹.", "Optical vibrations at Γ, without the longitudinal shift, in cm⁻¹: 130* (×3), 132 (×3), 140 (×3), 212 (×2), 245 (×3), 253* (×3), 257 (×2), 291 (×3), 306 (×3), 310 (×2), 310, 329* (×3), 344 (×3), 370* (×3), 378, 386. Those marked * are infrared-active. The lowest one's kinetic energy is 54% Zn, 24% Cr and 22% S, and the highest one's 100% S. With the field that a long polar wave brings, the highest frequency in any direction is 394 cm⁻¹, and that vibration's kinetic energy is 58% S and 38% Cr.", "For comparison, the crystal was relaxed again and calculated wholly in PBEsol, with a U of 2.8 eV on Cr. Its volume there is 1.4% smaller. That gives a mean electronic permittivity of 9.45 and a static one of 11.5, with the lowest vibration at 126 cm⁻¹."]}, "run_times": {"this_calculation": ["Our DFT code, r²SCAN finite-difference Γ-point phonons with their ground state (14 atoms, 5×5×5 k-mesh, spin-polarised): 43 s on 16 vCPUs (AMD EPYC).", "Our DFT code, r²SCAN single point with Berry-phase polarisation (14 atoms, 6×6×6 k-mesh, spin-polarised): 80 s on 4 vCPUs (Intel Xeon).", "Our DFT code, r²SCAN single point with Berry-phase polarisation, 4 runs (14 atoms, 6×6×6 k-mesh, spin-polarised): 80 s to 2.9 min each on 16 vCPUs (Intel Xeon), summing to 8.1 min.", "Our DFT code, HSE06 single point (14 atoms, 3×3×3 k-mesh, spin-polarised): 47 s on 16 vCPUs (AMD EPYC).", "Our DFT code, HSE06 DFPT permittivity and Born charges with their ground state (14 atoms, 3×3×3 k-mesh, 6×6×6 k-mesh for the field's response in a reduced basis, 2×2×2 k-mesh for the exact exchange in that response, spin-polarised): 8.5 min on 32 vCPUs (AMD EPYC).", "Our DFT code, PBEsol+U single point, 2 runs (14 atoms, spin-polarised): 8 s (4×4×4 k-mesh) and 25 s (6×6×6 k-mesh) on 4 vCPUs (Intel Xeon).", "Our DFT code, PBEsol+U relaxation (14 atoms, 4×4×4 k-mesh, spin-polarised, 4 steps): 30 s on 4 vCPUs (Intel Xeon).", "Our DFT code, PBEsol+U single point with band energies, 2 runs (14 atoms, 6×6×6 k-mesh, spin-polarised): 21 s (bands at 2 k-points) and 27 s (bands at 20 k-points) on 4 vCPUs (Intel Xeon).", "Our DFT code, PBEsol+U DFPT Γ-point phonons, permittivity and Born charges with their ground state (14 atoms, 5×5×5 k-mesh, 8×8×8 k-mesh for the field's response in a reduced basis, spin-polarised): 3.4 min on 16 vCPUs (AMD EPYC).", "Together these used 8.2 vCPU-hours."]}}